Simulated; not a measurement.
{"formula": "SrV6O11", "space_group": "P2_1/m", "property": "relaxed structure and formation energy", "method": {"name": "r²SCAN+U (U = 1 eV on V)", "program": "dft", "known_error": "On oxides and halides with a U in our tests, it missed measured formation enthalpies by 0.03 eV per atom and volumes by 1% on average."}, "notes": ["A learned potential took the relaxation's first steps, and DFT finished it. No distortion of lower symmetry was looked for, except any that an order of spins or orbitals brings, so the crystal may be unstable against one.", "The hull is built from a list of measured and predicted phases of these elements, in the same method. Most of those were relaxed by a learned potential and then loosely by DFT, which in a few left the potential's cell as it was.", "The energies of the metals with a U, and of O₂, F₂ and Cl₂, each have a shift that is fitted to measured formation enthalpies.", "A label such as V1 counts that element's sites, in the structure's order.", "The crystal's structure is within 0.1 Å of space group P6_3/mmc.", "The formation energy is relative to fcc Sr (ferromagnetic in r²SCAN, unlike the real metal; the moments lower that metal by about 8 meV per Sr atom), V's fitted energy and O₂'s fitted energy.", "The relaxed crystal is itself among the listed phases, one from the Materials Project.", "In our tests on oxides, the gap in r²SCAN with a U missed measured ones by 0.5 eV on average, and was about as often too wide as too narrow.", "r²SCAN+U can choose the wrong magnetic order, or give one to a crystal that really has none.", "With a U, an order of the d orbitals can distort a crystal far more than it really does."], "caution": "Some of these results are doubtful; see the notes after them.", "values": {"formation_energy_eV_per_atom": -2.642, "energy_above_hull_meV_per_atom": 5, "band_gap_eV": 0.31, "gap_is_direct": true, "least_direct_gap_eV": 0.31, "density_g_per_cm3": 4.95, "volume_Å3_per_atom": 10.62, "magnetic_order": "ferrimagnetic", "kind_of_order_is_decided_in_this_method": true, "net_moment_μB_per_formula_unit": 6.0, "dimensions_of_bonding": 3, "is_polar": false, "nearest_neighbours_Å": {"V–O": 1.75, "Sr–O": 2.7}, "neighbours": {"Sr": "12 O at 2.70 to 2.96 Å [SrO₁₂ anticuboctahedron]", "V1, V3 and V5": "6 O at 1.91 to 2.11 Å [VO₆ octahedron, uneven bonds, angles 79 to 104°]", "V2": "6 O (2 at 1.90, 2 at 1.96 and 2 at 2.02 Å) [VO₆ octahedron]", "V4": "5 O at 1.75 to 2.07 Å [VO₅ trigonal bipyramid]", "O1 and O3": "3 V (1 at 1.75 to 1.82 and 2 at 2.08 to 2.11 Å) and 2 Sr at 2.84 to 2.96 Å", "O2": "3 V (1 at 1.86 and 2 at 2.03 Å) and 2 Sr at 2.93 and 2.94 Å", "O4, O6 and O7": "3 V at 1.90 to 2.01 Å and 1 Sr at 2.70 to 2.73 Å", "O5": "4 V (1 at 2.02, 2 at 2.07 and 1 at 2.09 Å)"}, "shortest_distances_of_other_pairs_Å": {"V–V": 2.75, "Sr–V": 3.32}, "lowest_mixture_of_other_formulas": [{"formula": "V2O3", "space_group": "C2/c", "share_of_atoms": 0.463, "formation_energy_eV_per_atom": -2.517, "structure_is_from": "the Materials Project"}, {"formula": "V3O5", "space_group": "P-1", "share_of_atoms": 0.296, "formation_energy_eV_per_atom": -2.519, "structure_is_from": "the Materials Project"}, {"formula": "Sr3V2O8", "space_group": "R-3m", "share_of_atoms": 0.241, "formation_energy_eV_per_atom": -3.057, "structure_is_from": "the Materials Project"}], "energy_above_that_mixture_meV_per_atom": 5}, "measured": ["Measured at 295 K, in space group P6_3mc: a = 5.770 Å and c = 13.078 Å (Hata et al., Acta Crystallographica C, 2010; COD 2017880). The relaxed volume is 1.4% larger. The relaxed crystal is less symmetric than the measured one: its cell's shape differs by strains of up to 1.5%, and its atoms are displaced by up to 0.08 Å.", "Measured on SrV6O11 (P63/mmc): volume 10.70 Å³/atom (diffraction)."], "structure": {"cell": {"a": 5.759, "b": 13.02, "c": 5.851, "beta": 119.4}, "sites": [["Sr", "2e", 0.1686, 0.25, 0.834], ["V", "2a", 0, 0, 0], ["V", "2b", 0.5, 0, 0], ["V", "2c", 0, 0, 0.5], ["V", "2e", 0.8312, 0.25, 0.1634], ["V", "4f", 0.4956, 0.6444, 0.4942], ["O", "2e", 0.1934, 0.25, 0.3507], ["O", "2e", 0.6495, 0.25, 0.3518], ["O", "2e", 0.6551, 0.25, 0.8197], ["O", "4f", 0.1505, 0.5827, 0.3234], ["O", "4f", 0.1751, 0.5914, 0.8374], ["O", "4f", 0.3285, 0.0814, 0.6762], ["O", "4f", 0.3314, 0.0804, 0.1473]], "relaxed_in": "r²SCAN+U (U = 1 eV on V)", "before_relaxation": {"source": "a calculated one from the Materials Project", "space_group": "P6_3/mmc", "cell": {"a": 5.911, "c": 13.413}, "sites": [["Sr", "2c", "1/3", "2/3", 0.25], ["V", "2d", "1/3", "2/3", 0.75], ["V", "4e", 0, 0, 0.1458], ["V", "6g", 0.5, 0, 0], ["O", "4f", "1/3", "2/3", 0.5847], ["O", "6h", 0.8518, 0.7036, 0.25], ["O", "12k", 0.1758, 0.3516, 0.0793]]}}, "notes_on_the_results": {"notes": ["The crystal's relaxation began in space group P6_3/mmc with 36 atoms in the primitive cell, and didn't keep that symmetry.", "Learned potentials relaxed some other structures of this formula and put them higher, and DFT didn't calculate them, so one may still be lower.", "Occupations of the d shells' natural orbitals, out of 1 for each spin, with U = 1 eV on V: V4, majority 0.97, 0.38, 0.34, 0.29, 0.24 and minority 0.27, 0.25, 0.24, 0.15, 0.10; V5, majority 0.94, 0.92, 0.30, 0.23, 0.15 and minority 0.23, 0.20, 0.12, 0.08 × 2; V3, majority 0.96, 0.95, 0.28, 0.22, 0.14 and minority 0.26, 0.21, 0.12, 0.08 × 2; V1, majority 0.95, 0.84, 0.29, 0.25, 0.20 and minority 0.25, 0.22, 0.12, 0.09, 0.08. Other sites are left out.", "The electrons with a U may settle in several states, and this is the lowest that a search found in this cell. The orbitals with a U have less symmetry than the starting structure, and the atoms were free to follow.", "The band gap is direct, at the zone-boundary point k = (0.5, 0, 0). Both edges of the gap belong to the majority spin. Here k is in the reciprocal axes of the conventional cell."]}, "run_times": {"relaxation_and_ground_state": ["The learned potential PET-OMat, first guess at the structure, which DFT may not use (36 atoms): 11 s on 4 vCPUs (AMD EPYC).", "r²SCAN+U single point, 4 runs (36 atoms, spin-polarised): from 39 s (16 k-points, light settings) to 8.4 min (32 k-points) on 4 vCPUs (AMD EPYC), summing to 11 min.", "r²SCAN+U single point, 106 runs: from 24 s (36 atoms, 32 k-points, spin-polarised) to 11 min (72 atoms, 60 k-points, spin-polarised) on 16 vCPUs, summing to 4.2 h.", "r²SCAN+U search for the lowest filling of the orbitals (36 atoms, 18 k-points, spin-polarised, light settings): 10 min on 16 vCPUs (Intel Xeon).", "r²SCAN+U search for the lowest filling of the orbitals, 2 runs (36 atoms, 10 k-points, spin-polarised, light settings): 54 s to 11 min each on 4 vCPUs (AMD EPYC).", "r²SCAN+U single point, with its SCF unconverged, 3 runs (36 atoms, 32 k-points, spin-polarised): 6.0 to 9.3 min each on 4 vCPUs (AMD EPYC), summing to 22 min.", "r²SCAN+U relaxation, 12 runs (spin-polarised): from 2.4 min (36 atoms, 120 k-points, 2 steps) to 72 min (72 atoms, 36 k-points, 21 steps) on 16 vCPUs (AMD EPYC), summing to 2.9 h.", "r²SCAN+U relaxation, unconverged (36 atoms, 120 k-points, spin-polarised, 30 steps): 2.1 h on 16 vCPUs (Intel Xeon).", "r²SCAN+U single point with band energies, 2 runs (36 atoms, 120 k-points, spin-polarised): 1.9 min (bands at 126 k-points) and 2.3 min (bands at 5 k-points) on 16 vCPUs.", "Together these used 153 vCPU-hours."]}}